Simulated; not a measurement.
{"formula": "Mg2RhBi2", "space_group": "I4_1/amd", "property": "optical response and colour of a metal", "method": {"name": "r²SCAN+rVV10", "program": "dft", "known_error": "In our tests on 21 metals, its reflectance near 633 nm missed the measured one by 4 percentage points in the median, but by 19 to 28 in copper, TiN and AuAl₂, and in an earlier test by 38 in VN."}, "notes": ["The spectrum is that of independent particles, without local fields or spin–orbit coupling. The free electrons' damping isn't calculated, but taken as 0.1 eV. The transitions between bands are smeared by 0.1 eV, and their lifetimes, which would smooth peaks and dips, are left out.", "A reflectance is a flat surface's at normal incidence, and the colour is that of its mirror reflection in daylight. They and ε are means over polarisations. The film is free-standing and has that mean ε, and the sunlight is AM1.5G. The sphere is far smaller than the wavelength, and a value for a range is a mean over photon energy.", "Local fields would change ε most for light polarised perpendicular to its layers.", "The lowest plasmon is taken as the first energy at which ε₁ rises through zero with an ε₂ under 2, or under 5 if that zero is sharp. The strongest peak of energy loss can lie far higher. Over 8 eV ε₁ often grazes zero, so the plasmon can be many eV wide, and another zero could have counted. Its energy hasn't been tested against measurement."], "values": {"unscreened_plasma_energy_of_free_electrons_eV": 3.55, "polarisation_of_plasmon_and_onset": "none, as they are those of the mean ε", "lowest_plasmon_eV": 14.25, "interband_onset_eV": null, "reflectance_percent": {"450 nm": 48, "550 nm": 59, "633 nm": 61, "650 nm": 61}, "permittivity_at_633_nm": {"ε1": -5.1, "ε2": 21}, "interband_ε2": {"0.5 eV": 89, "0.75 eV": 56, "1 eV": 33, "1.25 eV": 24, "1.5 eV": 20, "2 eV": 20, "3 eV": 10, "5 eV": 7.3}, "plasmonic_quality_−ε1/ε2_at_633_nm": 0.24, "colour_CIELAB": {"L*": 81, "a*": 0, "b*": 9, "C*": 9}, "sunlight_absorbed_by_an_opaque_piece_percent": 40, "daylight_through_a_10_nm_film_percent": 27, "width_of_hyperbolic_range_eV": 0.0, "absorption_of_a_small_sphere_in_water_um2_per_um3": {"400 to 700 nm": 19, "700 to 1350 nm": 5.7}, "mean_interband_ε2_from_800_to_2500_nm": 41}, "structure": {"origin_choice": 2, "cell": {"a": 4.476, "c": 24.163}, "sites": [["Mg", "8e", 0, 0.25, 0.0663], ["Rh", "4a", 0, 0.75, 0.125], ["Bi", "8e", 0, 0.25, 0.1942]], "relaxed_in": "r²SCAN+rVV10", "starting_structure": "a calculated one from the Alexandria database"}, "ground_state": {"method": "r²SCAN+rVV10", "program": "dft", "energy_above_hull_meV_per_atom": 136, "magnetic_order": "none"}, "notes_on_the_results": {"notes": ["The free electrons' plasma energy is 3.55 eV (3.5 across c and 3.6 along c). The mean ε₁ first rises through zero at 1.68 eV, but with an ε₂ of 21 that is too damped to count as a plasmon. The lowest zero that is sharp, or has little loss, is the plasmon at 14.25 eV.", "Up to 8 eV, the mean ε₂ of the transitions between bands has a local peak of 13 at 3.5 eV. It is already over 1 at 0.3 eV, the lowest energy that is looked at, so no onset is given. A clear window, in which it stays under 1 just above the plasmon, is looked for only where the plasmon lies under 5 eV.", "At 633 nm, by axis, ε is −0.19 + 23i across c and −15 + 17i along c. Depending on the polarisation, it reflects 56% across c and 71% along c, a contrast of 15 points.", "The absorption of a small sphere of it in water has no strong, clear peak between 0.5 and 5 eV, but rises to 73 μm² per μm³ by 5 eV. The sphere's plasmon needs ε₁ near −3.5 and a small ε₂.", "From 1.31 eV to 1.95 eV, ε₁ is negative for one polarisation and positive for another, and that is the widest of several such stretches. But to count as hyperbolic it has to be larger in size than ε₂ in both, and no such range is 0.05 eV wide. Within that stretch it comes nearest at 1.72 eV, where ε is 7.0 + 20i across c and −14 + 26i along c."]}, "run_times": {"this_property": ["r²SCAN+rVV10 single point with independent-particle optics (10 atoms, 256 k-points, 128-point k-mesh for the optics, 148 bands, k·p interpolation between the k-points): 2.6 min on 4 vCPUs (Intel Xeon)."]}}